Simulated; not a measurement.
{"property": "XPS core-level shifts at a defect", "host": "crystalline InGaZnO₄, with Ga and Zn ordered in rows", "formula": "InGaZnO4", "space_group": "P2/m", "defect": "Hf on a site of In next to an interstitial O", "symbol": "Hf_In–O_i(+1)", "charge": 1, "series": ["Core-level shifts of Hf in crystalline InGaZnO₄, with Ga and Zn ordered in rows", "Core-level shifts of the host's atoms around a guest on a site of In next to an interstitial O in crystalline InGaZnO₄, with Ga and Zn ordered in rows"], "method": "Every value is calculated by DFT, and not measured, in the plane-wave PAW program VASP 6.6.1. The cell has 168 sites, on a lattice from r²SCAN in our DFT code, with one mean-value k-point, a cutoff of 410 eV, a finer grid for the density than usual and the PAW files Ga_d_GW, Hf_sv_GW, In_d, O and Zn. The start is the lowest state of this charge in an earlier search of many sites, shapes and spins, in r²SCAN and HSE06. Its relaxation is in the meta-GGA r²SCAN, as a closed shell. That state's bonds, charges and core levels are used to choose at most three atoms, within 5.5 Å of the defect. On that structure, r²SCAN, the screened hybrid HSE06 and the GGA PBEsol give each one's binding energy as the difference of two total energies (ΔSCF), without and with a whole core hole. Its electron leaves the cell, the valence electrons relax, and the atoms and the other core electrons are held. The hole has no spin, and there is no spin–orbit coupling. Such an energy holds a constant of the PAW file, so only its shift is given, from a reference in the same supercell. Our own code aligns each cell with the perfect one by its far atoms' core levels, and takes out the potential of a charged defect's images, as Kumagai and Oba's point charges (Phys. Rev. B 89, 195205) in the crystal's calculated static permittivity. Bader charges are from critic2, with the smooth valence density summed in the whole density's basins, so they can differ from all-electron ones. The warm-ups start from neutral atoms' density, which in a charged cell draws a harmless warning from VASP's mixer (BRMIX).", "definitions": "A positive shift is to a higher binding energy. It's that between two peaks of one sample, with one Fermi level, in the limit of few defects. A defect that moves the Fermi level also moves all the peaks together, which isn't counted. A charged defect's own potential is counted, with no screening by free carriers or by a nearby defect of the other sign. The initial-state part is from the Kohn–Sham core level in the ground state, and the screening part is the rest, which is negative where the electrons screen the hole better than at the reference. The final state is the one that an SCF with a closed shell reached, and there are no satellites, widths or intensities. Few atoms lie beside a dilute defect, so a shift doesn't show that its peak could be seen. A small v is a vacancy.", "lab_check": "This method missed its lab check, whose mark was a mean miss of 25%. On 36 shifts of a host's atom with one or two known bonds changed, r²SCAN's mean miss was 0.63 eV, or 56% of the measured shifts' mean size (59% in HSE06 and 52% in PBEsol). Of the 34 that were measured at 0.3 eV or more, it gave 33 the right sign and 1 almost no shift, but it gave the smaller shift of Si–H in silicon the wrong sign. All are lines of O, C, Si, Ge or As, so no metal's line was checked, and none was measured at a lone defect in a bulk crystal. They are of the same bond at a surface, at an interface or in a film, where its strain, screening and charge differ. Our shift was too large in 13 of the 14 where our defect was charged (mostly O–H), and too small in 15 of the 22 where it was neutral. On 6 shifts between two forms of a guest, mostly in heavily doped or implanted samples, r²SCAN's mean miss was 2.55 eV (89%), with every sign right. Most of that miss is from two shifts in SiO₂ between forms of opposite charge, which it made about 2.5 times too large.", "known_error": "In our tests in r²SCAN, a cell about twice as large moved 35 shifts at 16 charged defects by a mean 0.02 eV (1.5% of their mean size) and at most 0.08, and 12 shifts at 6 neutral ones by a mean 0.04 eV (6%) and at most 0.15, at a deep defect in silicon. A cutoff of 600 eV with harder PAW files for the light elements moved 20 shifts by a mean 0.01 eV (0.7%). Like atoms' core levels in the perfect cells differ by up to 0.04 eV, and mostly by under 0.01, so a shift of under 0.1 eV means little. Searching 61 defects again, with three times the random moves, found a lower state at 7 of their 183 stable charges (4%).", "notes": ["In our tests on a few gas molecules, this PAW file for Hf, with its frozen core, made Hf 4f shifts from the HfO₂ molecule's line about 0.3 eV (19%) larger than all-electron ΔSCF's in PySCF."], "lines": [{"line": "Hf 4f", "atom": "Hf2", "which": "the defect's own Hf", "neighbours_in_r²SCAN": "7 O at 2.07 to 2.35 Å", "Bader_charge_in_r²SCAN_e": 2.65, "against": "the line of Hf_Ga(+1) in the same crystal", "shift_eV": {"r²SCAN": 0.23, "HSE06": 0.22, "PBEsol": 0.18}, "agreement_between_methods": "The three methods agree on the sign. They span 0.05 eV, or 24% of their mean size.", "parts_in_r²SCAN_eV": {"initial_state": 0.32, "screening": -0.09}, "alignment_and_images_included_in_r²SCAN_eV": -0.07, "reference_sites_in_r²SCAN": [{"neighbours": "5 O at 1.95 to 2.18 Å", "Bader_charge_e": 2.54}]}, {"line": "O 1s", "atom": "O1", "which": "part of the defect itself, on no site of O's own or sharing one", "neighbours_in_r²SCAN": "1 O at 1.46 Å, 1 Ga at 1.98 Å and 1 Hf at 2.19 Å", "Bader_charge_in_r²SCAN_e": -0.7, "against": "the mean line of O's sites in the perfect crystal", "shift_eV": {"r²SCAN": 2.03, "HSE06": 2.11, "PBEsol": 1.94}, "agreement_between_methods": "The three methods agree on the sign. They span 0.17 eV, or 8% of their mean size.", "parts_in_r²SCAN_eV": {"initial_state": 1.69, "screening": 0.34}, "alignment_and_images_included_in_r²SCAN_eV": 0.27, "reference_sites_in_r²SCAN": [{"share": 0.25, "neighbours": "2 Ga at 1.88 to 2.15 Å and 2 Zn at 1.97 to 1.98 Å", "Bader_charge_e": -1.3, "shift_from_the_mean_eV": 0.07}, {"share": 0.25, "neighbours": "2 Ga at 1.89 to 1.90 Å and 2 Zn at 1.99 to 2.34 Å", "Bader_charge_e": -1.3, "shift_from_the_mean_eV": 0.27}, {"share": 0.25, "neighbours": "1 Zn at 1.98 Å and 3 In at 2.15 to 2.17 Å", "Bader_charge_e": -1.28, "shift_from_the_mean_eV": -0.24}, {"share": 0.25, "neighbours": "1 Ga at 1.94 Å and 3 In at 2.21 to 2.23 Å", "Bader_charge_e": -1.3, "shift_from_the_mean_eV": -0.1}]}, {"line": "Ga 2p", "atom": "Ga22", "which": "of the Ga at and around the defect, the one with the largest initial-state shift, which is on or near a site of its own, 5.3 Å from the nearest part of the defect", "neighbours_in_r²SCAN": "4 O at 1.84 to 1.87 Å", "Bader_charge_in_r²SCAN_e": 1.89, "against": "the line of Ga in the perfect crystal", "shift_eV": {"r²SCAN": 0.53, "HSE06": 0.54, "PBEsol": 0.52}, "agreement_between_methods": "The three methods agree on the sign. They span 0.02 eV, or 4% of their mean size.", "parts_in_r²SCAN_eV": {"initial_state": 0.55, "screening": -0.02}, "alignment_and_images_included_in_r²SCAN_eV": 0.24, "reference_sites_in_r²SCAN": [{"neighbours": "5 O at 1.88 to 2.15 Å", "Bader_charge_e": 1.93}]}], "structure_in_r²SCAN": {"shape": "One Hf lies 0.40 Å from a 6-fold site of In, with 7 O at 2.07 to 2.35 Å. One O lies 0.80 Å from a 4-fold site of O, with 1 O at 1.46 Å, 1 Ga at 1.98 Å and 1 Hf at 2.19 Å. Those two atoms are 2.19 Å apart. The site of In that holds Hf is of kind 1 of 2, which has 6 O at 2.17 to 2.23 Å in the perfect crystal. The site of O that holds O and O is of kind 4 of 4, which has 1 Ga at 1.94 Å and 3 In at 2.21 to 2.23 Å in the perfect crystal.", "largest_force_eV_per_Å": 0.02, "triplet_above_the_closed_shell_at_this_structure_and_k_point_eV": 2.64, "nearest_and_most_shifted_atoms": {"columns": "atom, x, y and z (Å from the defect's middle), Bader charge (e), and initial-state shift (eV; Ga 2p, Hf 4f, In 3d, O 1s and Zn 2p) from its own site in the perfect crystal, or for one of the defect's own atoms from its reference", "rows": ["O1 -0.551 -0.320 -0.892 -0.70 +1.69", "Hf2 0.551 0.320 0.892 +2.65 +0.32", "O3 -1.756 -1.019 -0.467 -0.70 +1.62", "Ga4 -1.105 -0.637 -2.768 +1.96 +0.25", "O5 -1.246 1.165 1.475 -1.30 +0.38", "O6 0.382 -1.664 1.470 -1.30 +0.38", "O7 2.240 1.303 1.609 -1.31 +0.28", "O8 0.535 2.087 -0.387 -1.30 +0.20", "O9 2.075 -0.579 -0.390 -1.30 +0.23", "O10 0.550 0.310 3.247 -1.32 +0.38", "O11 0.533 0.297 -3.054 -1.28 +0.17", "In12 -3.002 0.259 0.662 +1.95 +0.18", "O13 -2.761 0.270 -2.777 -1.29 +0.18", "O14 -1.153 -2.525 -2.786 -1.29 +0.18", "In15 -1.277 -2.745 0.660 +1.95 +0.18", "Zn16 0.473 2.140 -2.394 +1.33 +0.25", "Zn17 -1.206 1.212 3.533 +1.34 +0.39", "Zn18 0.448 -1.664 3.527 +1.33 +0.40", "O19 1.996 1.155 5.635 -1.30 +0.71", "O20 -1.057 1.208 5.729 -1.30 +0.68", "O21 0.518 -1.530 5.741 -1.30 +0.68", "Ga22 0.480 0.273 6.238 +1.89 +0.55"]}, "references": {"Hf_Ga(+1)": "One Hf lies on a 5-fold site of Ga, with 5 O at 1.95 to 2.18 Å."}, "primitive_cell_Å": ["6.6346 0.0248 0.0275", "-1.6479 2.8543 0.0000", "1.6985 0.9806 8.6074"], "supercell_matrix": [[-2, -3, 1], [0, 3, -1], [-1, -3, -1]], "nearest_image_Å": 13.2}, "run_times": ["r²SCAN relaxation in VASP, with core levels and a triplet's single point, 2 runs (168 to 169 atoms): 1,854 to 2,940 s each on 16 vCPUs (AMD EPYC).", "r²SCAN relaxation of the perfect cell in VASP, with core levels (168 atoms): 1,183 s on 16 vCPUs (AMD EPYC).", "r²SCAN single point in VASP, and its Bader charges in critic2, 3 runs (168 to 169 atoms): 544 to 760 s each on 16 vCPUs (AMD EPYC, Intel Xeon).", "r²SCAN single points without a core hole and with each, in VASP, from a semilocal warm-up, 4 runs (168 to 169 atoms): 829 to 5,167 s each on 16 vCPUs (AMD EPYC, Intel Xeon).", "HSE06 single point without a core hole, in VASP, from a semilocal warm-up, 3 runs (168 to 169 atoms): 2,817 to 3,777 s each on 16 vCPUs (AMD EPYC, Intel Xeon).", "HSE06 single point with a core hole, in VASP, from a semilocal warm-up, 9 runs (168 to 169 atoms): 2,747 to 4,307 s each on 16 vCPUs (AMD EPYC, Intel Xeon).", "PBEsol single points without a core hole and with each, in VASP, from a semilocal warm-up, 4 runs (168 to 169 atoms): 487 to 3,202 s each on 16 vCPUs (AMD EPYC, Intel Xeon).", "PBEsol single point without a core hole, in VASP, from a semilocal warm-up (168 atoms): 293 s on 16 vCPUs (AMD EPYC)."]}